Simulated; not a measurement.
{"formula": "AgTaNbS4", "space_group": "P3m1", "property": "relaxed structure and formation energy", "method": {"name": "r²SCAN+rVV10", "program": "dft", "known_error": "On layered crystals in our tests, it missed measured formation enthalpies by 0.08 eV per atom and volumes by 1.9% on average. Its competing phases and elements may have used any of our builds. Put on one zero, their energies agreed within 0.13 meV per atom in nine of ten, but about one magnetic run in fifty ended in another state."}, "notes": ["A learned potential took the relaxation's first steps, and DFT finished it. No distortion of lower symmetry was looked for, except any that an order of spins or orbitals brings, so the crystal may be unstable against one.", "The values with spin–orbit coupling rest on a further run, with no atom moved. All the others leave it out.", "The hull is built from a list of measured and predicted phases of these elements, in the same method. Most of those were relaxed by a learned potential and then loosely by DFT, which in a few left the potential's cell as it was.", "In our tests the cohesive energies of 22 transition metals missed by 0.4 eV per atom on average, and a compound carries its elements' errors in proportion.", "The states at the Fermi level are averaged over about 0.1 eV.", "A label such as S1 counts that element's sites, in the structure's order.", "The formation energy is relative to fcc Ag, bcc Ta, bcc Nb and orthorhombic S₈.", "Our list of phases has no other structure of this formula, so none was compared."], "values": {"formation_energy_eV_per_atom": -1.047, "energy_above_hull_meV_per_atom": 18, "cohesive_energy_eV_per_atom": 5.42, "band_gap_eV": 0.0, "states_at_fermi_level_per_eV_per_atom": 0.36, "unenhanced_sommerfeld_coefficient_mJ_per_K2_per_mol_of_atoms": 0.84, "density_g_per_cm3": 6.46, "volume_Å3_per_atom": 18.71, "magnetic_order": "none", "formation_energy_with_spin_orbit_eV_per_atom": -1.045, "band_gap_with_spin_orbit_eV": 0.0, "states_at_fermi_level_with_spin_orbit_per_eV_per_atom": 0.36, "dimensions_of_bonding": 2, "is_polar": true, "nearest_neighbours_Å": {"Ag–S": 2.4, "Ta–S": 2.45, "Nb–S": 2.46}, "neighbours": {"Ag": "4 S (1 at 2.40 and 3 at 2.67 Å) [AgS₄, with angles of 78 and 133°]", "Ta": "6 S (3 at 2.45 and 3 at 2.48 Å) and 6 Ta at 3.36 Å [TaS₆ trigonal prism]", "Nb": "6 S (3 at 2.46 and 3 at 2.50 Å) and 6 Nb at 3.36 Å [NbS₆ trigonal prism]", "S1": "1 Ag at 2.40 Å and 3 Ta at 2.48 Å", "S2": "3 Ta at 2.45 Å", "S3": "3 Nb at 2.46 Å", "S4": "3 Nb at 2.50 Å and 3 Ag at 2.67 Å"}, "shortest_distances_of_other_pairs_Å": {"Ag–Ag": 3.36, "Ag–Nb": 3.41}, "lowest_mixture_of_other_formulas": [{"formula": "AgTa4S8", "space_group": "P6_3/mmc", "share_of_atoms": 0.464, "formation_energy_eV_per_atom": -1.131, "structure_is_by_analogy": true}, {"formula": "AgNbS2", "space_group": "P6_3/mmc", "share_of_atoms": 0.357, "formation_energy_eV_per_atom": -0.949, "structure_is_from": "OQMD"}, {"formula": "AgNb3S6", "space_group": "P6_3/mcm", "share_of_atoms": 0.179, "formation_energy_eV_per_atom": -1.124, "structure_is_by_analogy": true}], "energy_above_that_mixture_meV_per_atom": 18}, "structure": {"cell": {"a": 3.359, "c": 13.404}, "sites": [["Ag", "1a", 0, 0, 0], ["Ta", "1b", "1/3", "2/3", 0.2951], ["Nb", "1a", 0, 0, 0.7459], ["S", "1a", 0, 0, 0.1794], ["S", "1a", 0, 0, 0.4073], ["S", "1b", "1/3", "2/3", 0.6331], ["S", "1b", "1/3", "2/3", 0.8635]], "relaxed_in": "r²SCAN+rVV10", "before_relaxation": {"source": "a calculated one, made by putting other elements into a structure from the Materials Project or the Crystallography Open Database and relaxing it with the learned potential PET-OMat", "space_group": "P3m1", "cell": {"a": 3.378, "c": 14.031}, "sites": [["Ag", "1a", 0, 0, 0], ["Ta", "1b", "1/3", "2/3", 0.2835], ["Nb", "1a", 0, 0, 0.7539], ["S", "1a", 0, 0, 0.1726], ["S", "1a", 0, 0, 0.3918], ["S", "1b", "1/3", "2/3", 0.6445], ["S", "1b", "1/3", "2/3", 0.8672]]}}, "notes_on_the_results": {"notes": ["Through its 4 S, Ag shares a face with 1 Nb, and corners with 6 Ag (Ag–S–Ag 78°), 3 Ta and 6 Nb. Through its 6 S, Ta shares edges with 6 Ta, and corners with 3 Ag. Through its 6 S, Nb shares a face with 1 Ag, edges with 6 Nb, and corners with 6 Ag.", "The strongest bonds, judged by their lengths, form layers, and the shortest contact between those is S–S at 3.60 Å.", "No lower state came from starting with parallel or opposed spins. The first, coarse run had moments, which died in the relaxation."]}, "run_times": {"relaxation_and_ground_state": ["r²SCAN+rVV10 single point, 6 runs (7 atoms): from 7 s (324 k-points, light settings) to 14 s (324 k-points, spin-polarised, light settings) on 4 vCPUs (AMD EPYC), summing to 65 s.", "r²SCAN+rVV10 single point, 3 runs (14 atoms, spin-polarised, light settings): from 25 s (162 k-points) to 43 s (144 k-points) on 16 vCPUs (AMD EPYC), summing to 98 s.", "r²SCAN+rVV10 relaxation, 3 runs (7 atoms): from 15 s (900 k-points, 6 steps) to 19 s (288 k-points, spin-polarised, 7 steps) on 16 vCPUs (AMD EPYC), summing to 52 s.", "r²SCAN+rVV10 single point with band energies (7 atoms, 432 k-points, bands at 200 k-points): 8 s on 16 vCPUs (AMD EPYC).", "r²SCAN+rVV10 single point with density of states (7 atoms, 225 k-points, 1,800-point k-mesh for the density of states): 12 s on 16 vCPUs (AMD EPYC).", "r²SCAN+rVV10+SOC single point with density of states (7 atoms, 225 k-points, 1,800-point k-mesh for the density of states): 23 s on 16 vCPUs (AMD EPYC).", "Together these used 56 vCPU-minutes."]}}